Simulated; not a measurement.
{"formula": "MnNiGe", "space_group": "P6_3/mmc", "property": "surface energy and work function", "of": {"face": "(0 0 0 1)", "terminations": ["Mn, with NiGe at 1.37 Å beneath it as cut", "NiGe, with Mn at 1.37 Å beneath it as cut"]}, "method": {"name": "r²SCAN on a slab", "program": "dft", "known_error": "In our r²SCAN tests on four faces of Fe and Ni, work functions were 0.25 to 1.0 eV too low, and Fe's mean surface energy matched measurement; other magnets' are untested."}, "notes": ["The slab was started in the crystal's magnetic order, and no other was tried at the face.", "The surface stress is rough: in our test on one face of a metal, it went from 0.8 to 1.9 N/m with the mesh and the thickness.", "The moments are sizes, for each element's outermost atoms, however deep those lie. Each is within a sphere whose radius is about 0.4 of its atom's shortest bond, so a change in that bond at the face changes the value by that alone.", "The cut breaks 21.0 Mn–Ge (2.71 to 2.73 Å), 21.0 Mn–Ni (2.70 to 2.75 Å), 14.0 Ni–Ge (2.74 Å) and 7.0 Mn–Mn (2.74 Å) bonds per nm², for the two new faces together.", "The slab's two sides differ, so its energy and stress are their means, and any pair of numbers is in the order of the terminations.", "The slab is bare and stoichiometric. A learned potential (PET-OMat) chose its cut and starting positions, from which r²SCAN relaxed it, with its middle held. A reconstruction may have been missed, and no other thickness was tried.", "The remaining notes are on the crystal's structure and ground state.", "A non-collinear magnetic order, of which none was calculated, may be lower.", "r²SCAN can give a metal moments that are too large, or that the real one lacks, and can choose the wrong order.", "r²SCAN's large moments on Mn made several metals' volumes over 5% too large in our tests."], "caution": "The crystal's structure or ground state is in some doubt; see the notes after the results.", "structure": {"cell": {"a": 4.066, "c": 5.476}, "sites": [["Mn", "2a", 0, 0, 0], ["Ni", "2c", "1/3", "2/3", 0.25], ["Ge", "2d", "1/3", "2/3", 0.75]], "relaxed_in": "r²SCAN", "starting_structure": "a calculated one from the Materials Project", "slab": {"atoms": 24, "thickness_A": 11.0, "surface_cell": {"a": 4.04, "b": 7.09, "gamma": 90.0}}}, "values": {"mean_surface_energy_J_per_m2": 1.26, "work_function_eV": [3.29, 4.81], "mean_tensile_surface_stress_averaged_over_directions_N_per_m": 1.3, "outer_atoms_move_out_from_slab_middle_A": [{"Mn": -0.04}, {"Ni": -0.32, "Ge": -0.03}], "moment_within_spheres_of_topmost_atoms_μB": [{"Mn": 4.16}, {"Mn": 3.62}], "their_moment_within_spheres_in_the_crystal_μB": [{"Mn": 3.76}, {"Mn": 3.76}]}, "ground_state": {"method": "r²SCAN", "program": "dft", "energy_above_hull_meV_per_atom": 39, "magnetic_order": "antiferromagnetic"}, "notes_on_the_results": {"notes": ["Another cut of this face gives 1.25 J/m².", "The remaining notes are on the crystal's structure and ground state.", "The crystal lies 39 meV per atom above another structure of this formula, one from our own calculations in space group P-62m.", "In its magnetic order, a distortion strains the crystal by up to 0.6% and shifts atoms by up to 0.02 Å, which is averaged out in the structure that is given."]}, "run_times": {"this_property": ["The learned potential PET-OMat, first guess at the structure, which DFT may not use (12 atoms): 11 s on 4 vCPUs (AMD EPYC).", "The learned potential PET-OMat, screening and relaxations of candidate slabs, 3 runs (at most 96 atoms): from 51 s (1 face) to 3.3 min (13 faces) on 16 vCPUs (AMD EPYC), summing to 5.2 min.", "r²SCAN relaxation in a fixed cell, 5 runs (spin-polarised, cell with vacuum): from 35 s (24 atoms, 63 k-points, 4 steps) to 3.1 min (36 atoms, 45 k-points, 7 steps) on 16 vCPUs (AMD EPYC), summing to 8.4 min.", "r²SCAN single point, 9 runs (spin-polarised): from 31 s (12 atoms, 1,344 k-points) to 2.3 min (36 atoms, 98 k-points, cell with vacuum) on 16 vCPUs (AMD EPYC), summing to 11 min.", "Together these used 6.6 vCPU-hours.", "These runs were for 5 cuts of its faces together."]}}